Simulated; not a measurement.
{"formula": "ZnSeO4", "space_group": "Cmcm", "property": "orbital make-up of the electronic states", "method": {"name": "r²SCAN, with Löwdin's projections of the states", "program": "our DFT code", "known_error": "In our tests on 61 crystals, our DFT code and VASP agreed within 0.05 eV on a centre and 1 point on a share nine times in ten, but another choice of orbitals often changes a share by 10 to 60% of itself, and typically moves a centre by 0.1 eV, or by 0.3 for an early metal's d and 0.7 for a metal's p."}, "notes": ["Our DFT code projects the states on free atoms' orbitals, made orthogonal by Löwdin's method, and our own script averages over energy, so counts and shares are approximate.", "A shell's centre is the mean energy of the middle 80% of its filled states, over all its element's atoms, and its marks are the means around their 10% and 90% points. Its count includes its share of the bonds, so a formally empty shell has one too.", "What a shell has below the lowest energy that is counted, as in the 2s bands of N, O and F, is left out, so its count can be short.", "In our tests against measurement (in arXiv:1505.05245 and arXiv:2007.11150), r²SCAN put the d states of Zn and Cd 1.6 to 3.2 eV too high.", "Energies are from the valence-band top, and states are counted down to −12 eV, or −17 for Zn 3d. A shell may have gaps between its marks, so its centre is a mean and needn't be a level. Weight in a distant band can pull a mark far out, and the centre too.", "The shares of the highest filled and the lowest empty state are means over any states that are degenerate with them. Those within 0.3 eV can differ, since a flatter band nearby can outweigh that state.", "These states are calculated without spin–orbit coupling, which would split Se 4p.", "The remaining notes are on the crystal's structure and ground state.", "The gap in r²SCAN is typically 20 to 30% too narrow, by our tests."], "caution": "Some of these results are doubtful; see the notes after them.", "values": {"filled_shells": {"Zn 3d": {"electrons_per_atom": 9.9, "centre_eV": -4.06, "lower_mark_eV": -5.2, "upper_mark_eV": -2.1}, "Se 4p": {"electrons_per_atom": 1.4, "centre_eV": -5.78, "lower_mark_eV": -6.8, "upper_mark_eV": -2.8}, "O 2p": {"electrons_per_atom": 5.0, "centre_eV": -2.75, "lower_mark_eV": -6.8, "upper_mark_eV": -0.6}}, "shares_within_0.3_eV_of_the_valence_band_top_percent": {"O 2p": 86, "Zn 3d": 12, "the rest": 1}, "shares_within_0.3_eV_of_the_conduction_band_bottom_percent": {"O 2p": 22, "Se 4p": 3, "the rest": 75}, "shares_of_the_highest_filled_state_percent": {"O 2p": 86, "Zn 3d": 13, "the rest": 1}, "shares_of_the_lowest_empty_state_percent": {"O 2p": 19, "Se 4p": 3, "the rest": 78}}, "structure": {"cell": {"a": 5.482, "b": 8.143, "c": 6.526}, "sites": [["Zn", "4a", 0, 0, 0], ["Se", "4c", 0, 0.3509, 0.25], ["O", "8f", 0, 0.2437, 0.0391], ["O", "8g", 0.2456, 0.4723, 0.25]], "relaxed_in": "r²SCAN", "starting_structure": "a calculated one from the Open Quantum Materials Database"}, "ground_state": {"method": "r²SCAN", "program": "our DFT code", "energy_above_hull_meV_per_atom": 0, "magnetic_order": "none"}, "notes_on_the_results": {"notes": ["The rest of the states lies in shells that aren't named, such as most elements' outer s, or in no orbital, as between the atoms. At the conduction-band bottom it is so large that the named shells are a poor description. Most metals' empty p shells aren't projected on, so their neighbours' counts and shares take in part of that weight."]}, "run_times": {"this_property": ["Our DFT code, r²SCAN single point with density of states (12 atoms, 144 k-points, 1,296-point k-mesh for the density of states): 13 s on 16 vCPUs (AMD EPYC)."]}}